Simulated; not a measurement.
{"formula": "La2IrAgIn", "space_group": "P2_1/m", "property": "electric field gradients and quadrupole couplings", "method": {"name": "r²SCAN", "program": "dft", "known_error": "These runs use's own PAW data, which differ from the ground state's."}, "notes": ["The gradients are for atoms at rest. Vzz is the tensor's principal value of largest size. A coupling is the size of eQVzz/h, for the isotope's tabulated quadrupole moment Q (Stone, IAEA, INDC(NDS)-0833, 2021). A site's number counts its element's sites in the structure's order.", "Spin–orbit coupling is left out, which can move the gradients at and beside Ir and In. In our tests it moved some heavy elements' by next to nothing, and Bi's in Bi₂Se₃ by over half."], "caution": "Some of these results are doubtful; see the notes after them.", "structure": {"cell": {"a": 7.811, "b": 4.347, "c": 8.373, "beta": 111.8}, "sites": [["La", "2e", 0.0306, 0.25, 0.2284], ["La", "2e", 0.6519, 0.25, 0.3857], ["Ir", "2e", 0.1087, 0.25, 0.6208], ["Ag", "2e", 0.673, 0.25, 0.8149], ["In", "2e", 0.3442, 0.25, 0.9564]], "relaxed_in": "r²SCAN", "starting_structure": "a calculated one from the Alexandria database"}, "values": {"sites": {"La1": {"Vzz_1e21_V_per_m2": 7.78, "asymmetry": 0.39, "isotope": "139La", "quadrupole_coupling_size_MHz": 38.7, "highest_NQR_line_MHz": 8.17}, "La2": {"Vzz_1e21_V_per_m2": -3.91, "asymmetry": 0.44, "isotope": "139La", "quadrupole_coupling_size_MHz": 19.5, "highest_NQR_line_MHz": 4.09}, "Ir": {"Vzz_1e21_V_per_m2": -39.5, "asymmetry": 0.75, "Vzz_axis": "towards a neighbouring In", "isotope": "191Ir", "quadrupole_coupling_size_MHz": 780, "highest_NQR_line_MHz": 425}, "Ag": {"Vzz_1e21_V_per_m2": 8.97, "asymmetry": 0.62}, "In": {"Vzz_1e21_V_per_m2": -15.2, "asymmetry": 0.07, "isotope": "115In", "quadrupole_coupling_size_MHz": 283, "highest_NQR_line_MHz": 47.2}}}, "ground_state": {"method": "r²SCAN", "program": "dft", "energy_above_hull_meV_per_atom": 49, "magnetic_order": "none"}, "notes_on_the_results": {"notes": ["By Löwdin's projections in the DFT code, Ir's d orbitals hold 8.07 electrons, and dxy + dx²−y² − (dxz + dyz)/2 − dz² is +0.02, with z along the axis of Vzz. These counts move charge from anions to cations, so they compare only between sites with like neighbours, and to about 0.03 electron. A positive imbalance makes Vzz more positive, but uneven p orbitals, which aren't counted, often outweigh it.", "The gradient at Ir is less sure than the known error says.", "At La1, La2, Ag and In, a coarser mesh of k-points may change the gradient by up to a quarter, or by 0.04 × 10²¹ V/m² where it is small."]}, "run_times": {"this_property": ["r²SCAN single point with electric field gradients (10 atoms, 1,536 k-points): 78 s on 16 vCPUs (Intel Xeon).", "r²SCAN single point with electric field gradients on a coarser k-mesh as a check (10 atoms, 704 k-points): 3.0 min on 4 vCPUs (Intel Xeon).", "r²SCAN single point (10 atoms, 360 k-points): 13 s on 16 vCPUs (AMD EPYC).", "Together these used 36 vCPU-minutes."]}}